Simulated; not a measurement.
{"formula": "Ca2SnGe2", "space_group": "P4/mbm", "property": "surface energy and work function", "of": {"face": "(1 0 0)", "termination": "Ca, with Ge at 0.43 Å beneath it as cut"}, "method": {"name": "r²SCAN on a slab", "program": "dft", "known_error": "In our r²SCAN tests, work functions were 0.2 eV too low on average and up to 0.7 (37 faces of 16 crystals), and five elements' mean surface energies within 21% of measurement; compounds' are untested."}, "notes": ["The surface stress is rough: in our test on one face of a metal, it went from 0.8 to 1.9 N/m with the mesh and the thickness.", "The cut breaks 12.1 Ca–Ge (3.09 Å), 12.1 Ca–Sn (3.52 Å) and 6.1 Sn–Ge (2.96 Å) bonds per nm², for the two new faces together.", "The slab is bare and stoichiometric. A learned potential (PET-OMat) chose its cut and starting positions, from which r²SCAN relaxed it. A reconstruction may have been missed, and no other thickness was tried.", "The values leave out spin–orbit coupling."], "structure": {"cell": {"a": 7.414, "c": 4.457}, "sites": [["Ca", "4g", 0.1773, 0.6773, 0], ["Sn", "2b", 0, 0, 0.5], ["Ge", "4h", 0.381, 0.881, 0.5]], "relaxed_in": "r²SCAN", "starting_structure": "a calculated one from the Materials Project", "slab": {"atoms": 20, "thickness_A": 14.8, "surface_cell": {"a": 4.46, "b": 7.41, "gamma": 90.0}}}, "values": {"surface_energy_J_per_m2": 0.75, "work_function_eV": 3.04, "tensile_surface_stress_averaged_over_directions_N_per_m": 0.4, "outer_atoms_move_out_from_slab_middle_A": {"Ca": -0.31}}, "ground_state": {"method": "r²SCAN", "program": "dft", "energy_above_hull_meV_per_atom": 19, "magnetic_order": "none"}, "run_times": {"this_property": ["The learned potential PET-OMat, first guess at the structure, which DFT may not use (10 atoms): 9 s on 4 vCPUs (AMD EPYC).", "The learned potential PET-OMat, screening and relaxations of candidate slabs, 3 runs (at most 112 atoms): from 28 s (1 face) to 1.9 min (12 faces) on 16 vCPUs, summing to 2.9 min.", "r²SCAN relaxation in a fixed cell, 4 runs (cell with vacuum, 5 steps): from 45 s (20 atoms, 45 k-points) to 2.5 min (30 atoms, 36 k-points) on 16 vCPUs (AMD EPYC), summing to 5.3 min.", "r²SCAN single point, 7 runs: from 18 s (10 atoms, 936 k-points) to 1.9 min (30 atoms, 78 k-points, cell with vacuum) on 16 vCPUs (AMD EPYC), summing to 6.5 min.", "Together these used 3.9 vCPU-hours.", "These runs were for 4 cuts of its faces together."]}}